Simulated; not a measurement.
{"formula": "ZrFe4Ir", "space_group": "F-43m", "property": "plasma frequency and Fermi velocity", "method": {"name": "r²SCAN", "program": "The DFT code and BoltzTraP2 26.3.1", "known_error": "In our tests on 28 metals, its plasma frequencies missed the measured ones by 13% in the median and were mostly too high, most of all in the magnets Fe and FeSn, at 1.7 and 2.6 times the measured."}, "notes": ["BoltzTraP2 interpolated the bands from 104 irreducible k-points. The sums over the Fermi surface are at 300 K, without spin–orbit coupling. The plasma frequency is Drude's, unscreened. All electrons are taken to have one mean free path λ, which isn't calculated. Correlations that make electrons heavier are left out.", "These are the figures of the magnetic order that is given, and can change much with that order.", "The remaining notes are on the crystal's structure and ground state.", "r²SCAN puts the magnetic metals Cr, Fe and Co too low in energy beside many of their compounds, so one that has been made can seem unstable, most of all where that element is among its competing phases.", "The magnetic orders were compared without spin–orbit coupling, which is strong on Ir, and can change which is lowest.", "r²SCAN can give a metal moments that are too large, or that the real one lacks, and can choose the wrong order."], "values": {"plasma_frequency_eV": 3.3, "rms_fermi_velocity_1e5_m_per_s": 2.69, "resistivity_times_mean_free_path_1e-16_ohm_m2": 13.9, "spin_polarisation_of_current_percent": 19}, "structure": {"cell": {"a": 6.899}, "sites": [["Zr", "4a", 0, 0, 0], ["Fe", "16e", 0.6245, 0.6245, 0.6245], ["Ir", "4c", 0.25, 0.25, 0.25]], "relaxed_in": "r²SCAN", "starting_structure": "a calculated one from the Alexandria database"}, "ground_state": {"method": "r²SCAN", "program": "dft", "energy_above_hull_meV_per_atom": 93, "magnetic_order": "ferromagnetic"}, "notes_on_the_results": {"notes": ["The mean plasma frequency is 2.55 eV for the majority spin and 2.10 eV for the minority spin, which add in squares. In these sums the two spins have 0.25 and 0.54 states per eV and atom, with root-mean-square velocities of 3.69 and 2.07 × 10⁵ m/s. With one relaxation time, the current's spin polarisation is 19%, in favour of the majority spin."]}, "run_times": {"this_property": ["r²SCAN single point with band energies, 2 runs (6 atoms, 10×10×10 k-mesh, spin-polarised): 20 s (bands at 45 k-points) and 25 s (bands at 104 k-points) on 4 vCPUs (AMD EPYC).", "r²SCAN single point with band energies (6 atoms, 10×10×10 k-mesh, bands at 320 k-points, spin-polarised): 21 s on 16 vCPUs (AMD EPYC).", "BoltzTraP2, band interpolation and Boltzmann transport, 2 runs (6 atoms, 9 bands): 8 s (104 irreducible k-points) and 11 s (45 irreducible k-points) on 4 vCPUs (AMD EPYC).", "Together these used 9.9 vCPU-minutes."]}}